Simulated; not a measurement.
{"formula": "Sc2InS", "space_group": "R-3m", "property": "relaxed structure and formation energy", "method": {"name": "r²SCAN", "program": "dft", "known_error": "On compounds other than oxides and halides in our tests, it missed measured formation enthalpies by 0.06 eV per atom and volumes by 1.6% on average. Its competing phases and elements may have used any of our builds. Put on one zero, their energies agreed within 0.13 meV per atom in nine of ten, but about one magnetic run in fifty ended in another state."}, "notes": ["A learned potential took the relaxation's first steps, and DFT finished it. No distortion of lower symmetry was looked for, except any that an order of spins or orbitals brings, so the crystal may be unstable against one.", "The hull is built from a list of measured and predicted phases of these elements, in the same method. Most of those were relaxed by a learned potential and then loosely by DFT, which in a few left the potential's cell as it was.", "In our tests the cohesive energies of 22 transition metals missed by 0.4 eV per atom on average, and a compound carries its elements' errors in proportion.", "The states at the Fermi level are averaged over about 0.1 eV.", "The formation energy is relative to hcp Sc (ferromagnetic in r²SCAN, unlike the real metal; the moments lower that metal by about 40 meV per Sc atom), tetragonal In and orthorhombic S₈.", "Our list of phases has no other structure of this formula, so none was compared."], "structure": {"cell": {"a": 3.573, "c": 22.65}, "sites": [["Sc", "6c", 0, 0, 0.2326], ["In", "3a", 0, 0, 0], ["S", "3b", 0, 0, 0.5]], "relaxed_in": "r²SCAN", "before_relaxation": {"source": "a calculated one from the Alexandria database", "space_group": "R-3m", "cell": {"a": 3.573, "c": 22.831}, "sites": [["Sc", "6c", 0, 0, 0.232], ["In", "3a", 0, 0, 0], ["S", "3b", 0, 0, 0.5]]}}, "values": {"formation_energy_eV_per_atom": -1.317, "energy_above_hull_meV_per_atom": 23, "cohesive_energy_eV_per_atom": 4.67, "band_gap_eV": 0.0, "states_at_fermi_level_per_eV_per_atom": 0.5, "unenhanced_sommerfeld_coefficient_mJ_per_K2_per_mol_of_atoms": 1.17, "density_g_per_cm3": 4.71, "volume_Å3_per_atom": 20.87, "magnetic_order": "none", "dimensions_of_bonding": 3, "is_polar": false, "nearest_neighbours_Å": {"Sc–S": 2.55, "Sc–In": 3.08}, "neighbours": {"Sc": "3 S at 2.55 Å, 3 In at 3.08 Å and 9 Sc (6 at 3.57 and 3 at 3.63 Å)", "In": "6 Sc at 3.08 Å and 6 In at 3.57 Å [distorted cuboctahedron]", "S": "6 Sc at 2.55 Å [SSc₆ octahedron]"}, "lowest_mixture_of_other_formulas": [{"formula": "ScIn", "space_group": "P4/mmm", "share_of_atoms": 0.5, "formation_energy_eV_per_atom": -0.556, "structure_is_from": "the Materials Project"}, {"formula": "ScS", "space_group": "P6_3/mmc", "share_of_atoms": 0.5, "formation_energy_eV_per_atom": -2.123, "structure_is_by_analogy": true}], "energy_above_that_mixture_meV_per_atom": 23}, "notes_on_the_results": {"notes": ["Through its 3 S, Sc shares edges with 3 Sc, and corners with 9 Sc (Sc–S–Sc 89 to 180°). That count leaves out In.", "The relaxed crystal is itself among the listed phases, one from Alexandria.", "No lower state came from starting with parallel spins."]}, "run_times": {"relaxation_and_ground_state": ["The learned potential PET-MAD, first guess at the structure, which DFT may not use (4 atoms): 8 s on 4 vCPUs (Intel Xeon).", "r²SCAN single point, 4 runs (4 atoms): from 6 s (400 k-points, light settings) to 8 s (400 k-points, spin-polarised, light settings) on 4 vCPUs (AMD EPYC), summing to 28 s.", "r²SCAN relaxation (4 atoms, 512 k-points, 4 steps): 11 s on 4 vCPUs (AMD EPYC).", "r²SCAN relaxation (4 atoms, 2,700 k-points, 4 steps): 11 s on 16 vCPUs (AMD EPYC).", "r²SCAN single point with band energies (4 atoms, 578 k-points, bands at 267 k-points): 12 s on 4 vCPUs (AMD EPYC).", "Together these used 6.9 vCPU-minutes."]}}